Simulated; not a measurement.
{"formula": "LiB2N2H11", "space_group": "P2_1/c", "property": "refractive index and optical absorption", "method": {"name": "r²SCAN+rVV10 by independent particles, moved to HSE06's gap, without excitons, local fields, phonons or spin–orbit coupling", "program": "dft", "known_error": "In our tests on 54 crystals with direct gaps over 1.2 eV, it missed the refractive index measured below the gap by 3% on average, while Abbe numbers were about a quarter too high, and absorption near the edge was often only half the measured."}, "notes": ["Local fields would lower the index and the absorption most for light polarised perpendicular to its chains.", "The onsets share the error of HSE06's gap. In our tests on 19 crystals other than halides to which it gave over 6 eV, HSE06 missed the measured gap, mostly an edge of absorption, by 0.65 eV on average, and was usually too narrow.", "Coordinates of k are in the reciprocal axes of the conventional cell.", "The remaining notes are on the crystal's structure and ground state.", "The gap in r²SCAN+rVV10 is typically 20 to 30% too narrow, by our tests."], "structure": {"cell": {"a": 6.765, "b": 14.346, "c": 5.021, "beta": 99.48}, "sites": [["Li", "4e", 0.0903, 0.0828, 0.1999], ["B", "4e", 0.0611, 0.587, 0.7746], ["B", "4e", 0.4291, 0.1445, 0.0994], ["N", "4e", 0.0038, 0.6516, 0.9945], ["N", "4e", 0.4554, 0.1237, 0.7967], ["H", "4e", 0.0828, 0.2055, 0.5883], ["H", "4e", 0.0827, 0.0367, 0.821], ["H", "4e", 0.1185, 0.6282, 0.5842], ["H", "4e", 0.129, 0.6834, 0.0942], ["H", "4e", 0.1971, 0.5344, 0.8751], ["H", "4e", 0.2746, 0.1891, 0.0933], ["H", "4e", 0.344, 0.0818, 0.7011], ["H", "4e", 0.4105, 0.5925, 0.7158], ["H", "4e", 0.419, 0.0707, 0.2159], ["H", "4e", 0.4278, 0.6893, 0.2921], ["H", "4e", 0.4528, 0.1842, 0.6884]], "relaxed_in": "r²SCAN+rVV10", "starting_structure": "a calculated one from the Materials Project"}, "values": {"refractive_index_at_long_wavelengths": 1.57, "electronic_permittivity": 2.47, "refractive_index_at_589_nm": 1.59, "refractive_index_at_589_nm_by_polarisation": {"along c": 1.57, "along b": 1.59, "perpendicular to the bc plane": 1.61}, "birefringence_at_long_wavelengths": 0.036, "birefringence_at_589_nm": 0.037, "abbe_number": 55, "onset_of_direct_absorption_at_1_per_μm_eV": 6.48, "onset_above_band_gap_eV": 0.12, "onset_of_direct_absorption_at_10_per_μm_eV": 7.98, "direct_absorption_at_589_nm_per_μm": 0, "efficiency_of_an_ideal_solar_cell_0.5_μm_thick_by_direct_absorption_percent": 0.0}, "ground_state": {"method": "r²SCAN+rVV10", "program": "dft", "energy_above_hull_meV_per_atom": 42, "magnetic_order": "none"}, "notes_on_the_results": {"notes": ["Every transition is moved up by 1.05 eV, which makes the least direct gap 6.41 eV, as in HSE06. The band gap in HSE06 is 6.36 eV, and without phonons nothing is absorbed between the two.", "The transition across r²SCAN+rVV10's least direct gap, at a point near k = (0.16, 0, −0.43), is weak: its Kane energy 2|p|²/m is 0.16 eV, as a mean over polarisations. The first transition at that point whose mean Kane energy is 1 eV or more lies 1.98 eV higher.", "Some polarisation reaches 1 per μm at 6.42 eV, and at 6.70 eV all of them do, a spread of 0.28 eV. The first polarisation lies at 39° from c and the last at 38° from a, 79° apart.", "Up to 13 eV, the mean ε₂, smoothed, has a peak of 3.8 at 10.3 eV."]}, "run_times": {"this_property": ["HSE06 single point with band energies (64 atoms, 12 k-points, bands at 9 k-points): 38 s on 16 vCPUs (AMD EPYC).", "r²SCAN+rVV10 single point with independent-particle optics, 2 runs (64 atoms, 40 k-points): 21 s (1 k-point for the optics, 95 empty bands) and 3.8 min (133 empty bands) on 16 vCPUs (AMD EPYC).", "Together these used 76 vCPU-minutes."]}}